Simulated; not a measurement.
{"material": "amorphous Zr₀.₈P₀.₂O₁.₂₈N₀.₅₅ on GaN", "family": "amorphous insulators on GaN and silicon carbide", "design": {"channel": "GaN", "host": "Zr", "guest": "P", "share": 0.2, "nitrogen": 0.3}, "what": "one periodic stack of amorphous Zr₀.₈P₀.₂O₁.₂₈N₀.₅₅ and GaN(0001), with two interfaces", "formula": "Ga120Zr32H18N144O57P8", "method": "Quenched from the melt with the learned potential PET-MAD, and partly relaxed in r²SCAN with the channel's inner planes held. The barriers use this stack's line-up, HSE06 edges for the channel, and dielectric-dependent PBE0 edges for the vibrating glass. The channel is two mirrored halves, whose backs are capped with hydrogen and face each other across a gap.", "check_against_measurements": {"summary": "Barriers for holes were compared with 18 photoemission values from three groups, mostly of simple oxides on GaN. A change of insulator within one group's values was 0.63 eV off, against 1.03 eV for predicting no change, but among the metal oxides alone it was hardly better than predicting no change. Barriers for electrons failed the same check (1.6 eV off, no better than no change), and oxynitrides, the interface's own dipole and the other properties are unchecked.", "properties": {"barrier for holes": {"bar": "missed, with an error in a change of 0.63 eV, where 0.5 was allowed and predicting no change gives 1.03", "least_change_taken_as_resolved": "0.65 eV"}}, "failed": {"barrier for electrons": "an error in a change of 1.63 eV, against a bar of 0.50 and 1.60 for predicting no change"}}, "known_limit": "Against 12 measured cases on GaN and SiC, ten of this method's conduction edges were within about 0.8 eV, as often high as low. MgO's was about 3 eV too low, and that of an oxide of Al and Ti 1.5 eV too high. So a change in the barrier for electrons between insulators was no better than predicting none.", "caveats": ["By our own rule, a cell is partly crystallised if its cations' strongest Bragg peak is over half a perfect crystal's. Glassy ones have 0.15 to 0.4 of it, and some lie between.", "The hybrid's gaps of these glasses can miss those of real films by about 2 eV either way. Silica's is 9.9 eV against a measured 8.9 (Afanas'ev and Stesmans, 2000), and MgO's barriers on GaN are 2.3 eV for holes and 0.1 for electrons, against a measured 1.2 and 2.8 (Supardan and colleagues, 2019)."], "against_photoemission": "This very pair wasn't compared. In the check's ZrO₂ on GaN, the insulator's conduction edge over the channel's valence edge is 0.32 eV below one group's measured value, and the barrier for holes is 0.75 eV above one group's measured value. Nitrogen moves the valence edge, and this design may miss by another amount.", "quench_ps": 13.8, "partly_crystallised": false, "strongest_bragg_peak_of_the_cations": 0.327, "barriers_ev": {"electrons": 0.737, "holes": 0.544}, "r2scan_gap_at_one_k_point_ev": 1.465, "largest_force_left_ev_angstrom": 0.102, "structure_from_learned_potential": {"lattice_angstrom": [[9.567, 5.524, 0.0], [-9.567, 5.524, 0.0], [0.0, 0.0, 46.193]], "sites_fractional": [["Ga", 0.0048, 0.5001, 0.6054], ["Ga", 0.1729, 0.83, 0.6052], ["Ga", 0.0019, 0.9971, 0.6086], ["Ga", 0.173, 0.3333, 0.6091], ["Ga", 0.3387, 0.6639, 0.6067], ["Ga", 0.3311, 0.1579, 0.6085], ["Ga", 0.5026, 0.4985, 0.6039], ["Ga", 0.6686, 0.835, 0.6064], ["Ga", 0.5012, 0.9963, 0.6087], ["Ga", 0.6692, 0.3285, 0.6058], ["Ga", 0.8358, 0.6655, 0.6059], ["Ga", 0.8396, 0.1643, 0.608], ["N", 0.1726, 0.6641, 0.5926], ["N", 0.338, 0.9984, 0.5928], ["N", 0.1688, 0.1653, 0.5947], ["N", 0.3339, 0.4963, 0.593], ["N", 0.502, 0.8321, 0.5932], ["N", 0.4993, 0.3266, 0.5939], ["N", 0.6698, 0.6683, 0.5927], ["N", 0.8377, 0.9985, 0.5933], ["N", 0.6703, 0.1622, 0.594], ["N", 0.8341, 0.4981, 0.593], ["N", 0.004, 0.8314, 0.5936], ["N", 0.0062, 0.3312, 0.5938], ["Ga", 0.1676, 0.6664, 0.5506], ["Ga", 0.3346, 0.0004, 0.551], ["Ga", 0.167, 0.1667, 0.5519], ["Ga", 0.3321, 0.4991, 0.5508], ["Ga", 0.5002, 0.8336, 0.5511], ["Ga", 0.4994, 0.3312, 0.5511], ["Ga", 0.6675, 0.6678, 0.5505], ["Ga", 0.8342, 0.0002, 0.5512], ["Ga", 0.6671, 0.1653, 0.5515], ["Ga", 0.8333, 0.4998, 0.5507], ["Ga", 0.0006, 0.8337, 0.5512], ["Ga", 0.001, 0.3324, 0.5514], ["N", 0.0, 0.5, 0.5373], ["N", 0.1667, 0.8333, 0.5373], ["N", 0.0, 0.0, 0.5373], ["N", 0.1667, 0.3333, 0.5373], ["N", 0.3333, 0.6667, 0.5373], ["N", 0.3333, 0.1667, 0.5373], ["N", 0.5, 0.5, 0.5373], ["N", 0.6667, 0.8333, 0.5373], ["N", 0.5, 0.0, 0.5373], ["N", 0.6667, 0.3333, 0.5373], ["N", 0.8333, 0.6667, 0.5373], ["N", 0.8333, 0.1667, 0.5373], ["Ga", 0.0, 0.5, 0.4949], ["Ga", 0.1667, 0.8333, 0.4949], ["Ga", 0.0, 0.0, 0.4949], ["Ga", 0.1667, 0.3333, 0.4949], ["Ga", 0.3333, 0.6667, 0.4949], ["Ga", 0.3333, 0.1667, 0.4949], ["Ga", 0.5, 0.5, 0.4949], ["Ga", 0.6667, 0.8333, 0.4949], ["Ga", 0.5, 0.0, 0.4949], ["Ga", 0.6667, 0.3333, 0.4949], ["Ga", 0.8333, 0.6667, 0.4949], ["Ga", 0.8333, 0.1667, 0.4949], ["N", 0.1667, 0.6667, 0.4811], ["N", 0.3333, 1.0, 0.4811], ["N", 0.1667, 0.1667, 0.4811], ["N", 0.3333, 0.5, 0.4811], ["N", 0.5, 0.8333, 0.4811], ["N", 0.5, 0.3333, 0.4811], ["N", 0.6667, 0.6667, 0.4811], ["N", 0.8333, 1.0, 0.4811], ["N", 0.6667, 0.1667, 0.4811], ["N", 0.8333, 0.5, 0.4811], ["N", 0.0, 0.8333, 0.4811], ["N", 1.0, 0.3333, 0.4811], ["Ga", 0.1667, 0.6667, 0.4387], ["Ga", 0.3333, 1.0, 0.4387], ["Ga", 0.1667, 0.1667, 0.4387], ["Ga", 0.3333, 0.5, 0.4387], ["Ga", 0.5, 0.8333, 0.4387], ["Ga", 0.5, 0.3333, 0.4387], ["Ga", 0.6667, 0.6667, 0.4387], ["Ga", 0.8333, 1.0, 0.4387], ["Ga", 0.6667, 0.1667, 0.4387], ["Ga", 0.8333, 0.5, 0.4387], ["Ga", 0.0, 0.8333, 0.4387], ["Ga", 1.0, 0.3333, 0.4387], ["N", 0.0, 0.5, 0.4249], ["N", 0.1667, 0.8333, 0.4249], ["N", 0.0, 0.0, 0.4249], ["N", 0.1667, 0.3333, 0.4249], ["N", 0.3333, 0.6667, 0.4249], ["N", 0.3333, 0.1667, 0.4249], ["N", 0.5, 0.5, 0.4249], ["N", 0.6667, 0.8333, 0.4249], ["N", 0.5, 0.0, 0.4249], ["N", 0.6667, 0.3333, 0.4249], ["N", 0.8333, 0.6667, 0.4249], ["N", 0.8333, 0.1667, 0.4249], ["Ga", 0.0, 0.5, 0.3825], ["Ga", 0.1667, 0.8333, 0.3825], ["Ga", 0.0, 0.0, 0.3825], ["Ga", 0.1667, 0.3333, 0.3825], ["Ga", 0.3333, 0.6667, 0.3825], ["Ga", 0.3333, 0.1667, 0.3825], ["Ga", 0.5, 0.5, 0.3825], ["Ga", 0.6667, 0.8333, 0.3825], ["Ga", 0.5, 0.0, 0.3825], ["Ga", 0.6667, 0.3333, 0.3825], ["Ga", 0.8333, 0.6667, 0.3825], ["Ga", 0.8333, 0.1667, 0.3825], ["N", 0.1667, 0.6667, 0.3686], ["N", 0.3333, 1.0, 0.3686], ["N", 0.1667, 0.1667, 0.3686], ["N", 0.3333, 0.5, 0.3686], ["N", 0.5, 0.8333, 0.3686], ["N", 0.5, 0.3333, 0.3686], ["N", 0.6667, 0.6667, 0.3686], ["N", 0.8333, 1.0, 0.3686], ["N", 0.6667, 0.1667, 0.3686], ["N", 0.8333, 0.5, 0.3686], ["N", 0.0, 0.8333, 0.3686], ["N", 1.0, 0.3333, 0.3686], ["H", 0.3333, 1.0, 0.3466], ["H", 0.1667, 0.1667, 0.3466], ["H", 0.3333, 0.5, 0.3466], ["H", 0.5, 0.8333, 0.3466], ["H", 0.6667, 0.6667, 0.3466], ["H", 0.6667, 0.1667, 0.3466], ["H", 0.8333, 0.5, 0.3466], ["H", 0.0, 0.8333, 0.3466], ["H", 1.0, 0.3333, 0.3466], ["Ga", 0.9941, 0.5006, 0.9992], ["Ga", 0.1668, 0.8364, 0.0021], ["Ga", 0.9962, 0.0036, 0.0011], ["Ga", 0.1762, 0.3533, 0.9951], ["Ga", 0.3357, 0.6768, 0.0025], ["Ga", 0.3331, 0.1707, 0.9989], ["Ga", 0.5005, 0.5061, 0.0006], ["Ga", 0.6652, 0.8392, 0.9977], ["Ga", 0.5036, 0.0085, 0.0], ["Ga", 0.665, 0.3428, 0.0018], ["Ga", 0.8315, 0.674, 0.998], ["Ga", 0.8411, 0.1722, 0.0003], ["N", 0.1619, 0.6664, 0.0141], ["N", 0.3364, 0.0063, 0.0142], ["N", 0.1658, 0.1766, 0.0115], ["N", 0.3351, 0.5068, 0.0147], ["N", 0.5054, 0.8442, 0.0147], ["N", 0.4966, 0.3372, 0.0146], ["N", 0.6659, 0.6745, 0.0134], ["N", 0.8304, 0.0025, 0.0137], ["N", 0.6743, 0.1774, 0.0132], ["N", 0.8326, 0.5086, 0.0136], ["N", 0.9975, 0.8373, 0.0143], ["N", 0.006, 0.3389, 0.0128], ["Ga", 0.1658, 0.666, 0.0563], ["Ga", 0.3344, 0.0013, 0.0562], ["Ga", 0.1671, 0.1692, 0.055], ["Ga", 0.333, 0.4996, 0.0562], ["Ga", 0.5018, 0.835, 0.0564], ["Ga", 0.4991, 0.3337, 0.0565], ["Ga", 0.6667, 0.668, 0.0556], ["Ga", 0.8322, 0.9995, 0.0562], ["Ga", 0.6679, 0.1678, 0.0559], ["Ga", 0.8338, 0.5019, 0.0559], ["Ga", 0.9988, 0.8332, 0.0562], ["Ga", 0.0022, 0.3343, 0.0554], ["N", 0.0, 0.5, 0.0701], ["N", 0.1667, 0.8333, 0.0701], ["N", 0.0, 0.0, 0.0701], ["N", 0.1667, 0.3333, 0.0701], ["N", 0.3333, 0.6667, 0.0701], ["N", 0.3333, 0.1667, 0.0701], ["N", 0.5, 0.5, 0.0701], ["N", 0.6667, 0.8333, 0.0701], ["N", 0.5, 0.0, 0.0701], ["N", 0.6667, 0.3333, 0.0701], ["N", 0.8333, 0.6667, 0.0701], ["N", 0.8333, 0.1667, 0.0701], ["Ga", 0.0, 0.5, 0.1124], ["Ga", 0.1667, 0.8333, 0.1124], ["Ga", 0.0, 0.0, 0.1124], ["Ga", 0.1667, 0.3333, 0.1124], ["Ga", 0.3333, 0.6667, 0.1124], ["Ga", 0.3333, 0.1667, 0.1124], ["Ga", 0.5, 0.5, 0.1124], ["Ga", 0.6667, 0.8333, 0.1124], ["Ga", 0.5, 0.0, 0.1124], ["Ga", 0.6667, 0.3333, 0.1124], ["Ga", 0.8333, 0.6667, 0.1124], ["Ga", 0.8333, 0.1667, 0.1124], ["N", 0.1667, 0.6667, 0.1263], ["N", 0.3333, 1.0, 0.1263], ["N", 0.1667, 0.1667, 0.1263], ["N", 0.3333, 0.5, 0.1263], ["N", 0.5, 0.8333, 0.1263], ["N", 0.5, 0.3333, 0.1263], ["N", 0.6667, 0.6667, 0.1263], ["N", 0.8333, 1.0, 0.1263], ["N", 0.6667, 0.1667, 0.1263], ["N", 0.8333, 0.5, 0.1263], ["N", 0.0, 0.8333, 0.1263], ["N", 1.0, 0.3333, 0.1263], ["Ga", 0.1667, 0.6667, 0.1687], ["Ga", 0.3333, 1.0, 0.1687], ["Ga", 0.1667, 0.1667, 0.1687], ["Ga", 0.3333, 0.5, 0.1687], ["Ga", 0.5, 0.8333, 0.1687], ["Ga", 0.5, 0.3333, 0.1687], ["Ga", 0.6667, 0.6667, 0.1687], ["Ga", 0.8333, 1.0, 0.1687], ["Ga", 0.6667, 0.1667, 0.1687], ["Ga", 0.8333, 0.5, 0.1687], ["Ga", 0.0, 0.8333, 0.1687], ["Ga", 1.0, 0.3333, 0.1687], ["N", 0.0, 0.5, 0.1825], ["N", 0.1667, 0.8333, 0.1825], ["N", 0.0, 0.0, 0.1825], ["N", 0.1667, 0.3333, 0.1825], ["N", 0.3333, 0.6667, 0.1825], ["N", 0.3333, 0.1667, 0.1825], ["N", 0.5, 0.5, 0.1825], ["N", 0.6667, 0.8333, 0.1825], ["N", 0.5, 0.0, 0.1825], ["N", 0.6667, 0.3333, 0.1825], ["N", 0.8333, 0.6667, 0.1825], ["N", 0.8333, 0.1667, 0.1825], ["Ga", 0.0, 0.5, 0.2249], ["Ga", 0.1667, 0.8333, 0.2249], ["Ga", 0.0, 0.0, 0.2249], ["Ga", 0.1667, 0.3333, 0.2249], ["Ga", 0.3333, 0.6667, 0.2249], ["Ga", 0.3333, 0.1667, 0.2249], ["Ga", 0.5, 0.5, 0.2249], ["Ga", 0.6667, 0.8333, 0.2249], ["Ga", 0.5, 0.0, 0.2249], ["Ga", 0.6667, 0.3333, 0.2249], ["Ga", 0.8333, 0.6667, 0.2249], ["Ga", 0.8333, 0.1667, 0.2249], ["N", 0.1667, 0.6667, 0.2388], ["N", 0.3333, 1.0, 0.2388], ["N", 0.1667, 0.1667, 0.2388], ["N", 0.3333, 0.5, 0.2388], ["N", 0.5, 0.8333, 0.2388], ["N", 0.5, 0.3333, 0.2388], ["N", 0.6667, 0.6667, 0.2388], ["N", 0.8333, 1.0, 0.2388], ["N", 0.6667, 0.1667, 0.2388], ["N", 0.8333, 0.5, 0.2388], ["N", 0.0, 0.8333, 0.2388], ["N", 1.0, 0.3333, 0.2388], ["H", 0.3333, 1.0, 0.2608], ["H", 0.1667, 0.1667, 0.2608], ["H", 0.3333, 0.5, 0.2608], ["H", 0.5, 0.8333, 0.2608], ["H", 0.6667, 0.6667, 0.2608], ["H", 0.6667, 0.1667, 0.2608], ["H", 0.8333, 0.5, 0.2608], ["H", 0.0, 0.8333, 0.2608], ["H", 1.0, 0.3333, 0.2608], ["O", 0.3887, 0.0477, 0.7731], ["O", 0.74, 0.9614, 0.8163], ["O", 0.3121, 0.1109, 0.6483], ["Zr", 0.699, 0.3844, 0.878], ["P", 0.1966, 0.8153, 0.8963], ["Zr", 0.7091, 0.2147, 0.9412], ["N", 0.1008, 0.3498, 0.8953], ["N", 0.1374, 0.6427, 0.8981], ["Zr", 0.9272, 0.2813, 0.8666], ["N", 0.3697, 0.4524, 0.7234], ["N", 0.2122, 0.4297, 0.9537], ["O", 0.8354, 0.9938, 0.697], ["Zr", 0.6553, 0.4874, 0.6695], ["P", 0.109, 0.6248, 0.8618], ["N", 0.9575, 0.494, 0.8556], ["N", 0.3562, 0.9088, 0.9047], ["O", 0.31, 0.9648, 0.6952], ["Zr", 0.8064, 0.816, 0.6723], ["O", 0.7974, 0.6734, 0.9591], ["N", 0.3237, 0.1685, 0.9575], ["O", 0.0836, 0.929, 0.7584], ["O", 0.5711, 0.223, 0.9098], ["O", 0.1863, 0.8395, 0.8067], ["N", 0.8476, 0.286, 0.7507], ["Zr", 0.3282, 0.7934, 0.6739], ["O", 0.9636, 0.8507, 0.6997], ["O", 0.4872, 0.6834, 0.7584], ["P", 0.3746, 0.5627, 0.9476], ["P", 0.9784, 0.601, 0.7138], ["Zr", 0.3771, 0.5017, 0.6758], ["O", 0.5835, 0.4089, 0.7459], ["O", 0.6744, 0.2466, 0.7955], ["N", 0.8265, 0.4789, 0.7], ["Zr", 0.0706, 0.4668, 0.9283], ["N", 0.4868, 0.5092, 0.9588], ["O", 0.9765, 0.9899, 0.9601], ["Zr", 0.7981, 0.1489, 0.7885], ["Zr", 0.0263, 0.1698, 0.6739], ["Zr", 0.5887, 0.591, 0.7362], ["N", 0.9907, 0.3044, 0.7013], ["O", 0.5387, 0.0249, 0.9607], ["O", 0.8533, 0.1645, 0.9585], ["Zr", 0.1483, 0.9933, 0.9429], ["Zr", 0.36, 0.2632, 0.7243], ["P", 0.1665, 0.2507, 0.8939], ["N", 0.4959, 0.2343, 0.8579], ["N", 0.3705, 0.6962, 0.9629], ["N", 0.4631, 0.3248, 0.6873], ["O", 0.3271, 0.3143, 0.9009], ["O", 0.3562, 0.658, 0.647], ["N", 0.001, 0.9856, 0.6498], ["O", 0.0989, 0.8639, 0.9084], ["O", 0.0878, 0.7047, 0.6923], ["Zr", 0.6938, 0.3164, 0.731], ["Zr", 0.1344, 0.9302, 0.6726], ["O", 0.6655, 0.6566, 0.7991], ["O", 0.1589, 0.848, 0.9634], ["Zr", 0.85, 0.439, 0.8149], ["N", 0.6271, 0.6346, 0.6933], ["N", 0.1482, 0.7994, 0.8611], ["O", 0.0823, 0.1183, 0.9129], ["O", 0.3087, 0.6242, 0.6989], ["Zr", 0.281, 0.5744, 0.7406], ["Zr", 0.5206, 0.0536, 0.8766], ["O", 0.6442, 0.4948, 0.9055], ["Zr", 0.3803, 0.3209, 0.8495], ["Zr", 0.9579, 0.9642, 0.7357], ["Zr", 0.6723, 0.0091, 0.6747], ["Zr", 0.8724, 0.3475, 0.6694], ["O", 0.8562, 0.344, 0.9069], ["O", 0.6779, 0.8556, 0.9554], ["O", 0.746, 0.7317, 0.8489], ["O", 0.7193, 0.2163, 0.86], ["O", 0.7631, 0.7866, 0.7464], ["O", 0.504, 0.5297, 0.8407], ["Zr", 0.6772, 0.838, 0.7796], ["Zr", 0.4748, 0.1394, 0.6752], ["O", 0.1481, 0.1287, 0.7078], ["O", 0.1678, 0.2151, 0.861], ["O", 0.4917, 0.157, 0.7245], ["O", 0.5614, 0.8917, 0.8693], ["O", 0.6065, 0.978, 0.768], ["Zr", 0.4892, 0.8475, 0.9319], ["N", 0.7144, 0.4919, 0.8347], ["N", 0.2274, 0.6608, 0.8366], ["O", 0.9976, 0.4959, 0.6446], ["O", 0.6711, 0.0416, 0.9152], ["O", 0.2789, 0.7681, 0.751], ["O", 0.1893, 0.8213, 0.6453], ["O", 0.8754, 0.0858, 0.8785], ["O", 0.9607, 0.588, 0.7895], ["Zr", 0.4478, 0.96, 0.7437], ["O", 0.5077, 0.5033, 0.6437], ["O", 0.6695, 0.3265, 0.6472], ["N", 0.4975, 0.9843, 0.6502], ["O", 0.8101, 0.661, 0.6465], ["O", 0.6792, 0.8595, 0.6472], ["P", 0.2596, 0.8239, 0.8339], ["O", 0.6357, 0.3315, 0.9614], ["Zr", 0.7336, 0.9034, 0.8613], ["Zr", 0.6668, 0.6658, 0.9302], ["P", 0.6591, 0.6, 0.8306], ["O", 0.1992, 0.3385, 0.6521], ["O", 0.7707, 0.8422, 0.9039], ["Zr", 0.1001, 0.7615, 0.7685], ["O", 0.6834, 0.1915, 0.693], ["O", 0.9484, 0.4538, 0.9605], ["O", 0.8711, 0.0347, 0.7661], ["O", 0.3618, 0.2487, 0.8098], ["O", 0.9371, 0.6716, 0.7372], ["O", 0.9191, 0.2824, 0.8192], ["O", 0.506, 0.8967, 0.7037], ["P", 0.9968, 0.3619, 0.7337], ["Zr", 0.4754, 0.3233, 0.9352], ["N", 0.4053, 0.9658, 0.8366], ["Zr", 0.4677, 0.1473, 0.8109], ["Zr", 0.8517, 0.02, 0.9284], ["N", 0.4562, 0.6442, 0.9179], ["N", 0.0581, 0.5315, 0.7313], ["O", 0.1186, 0.3682, 0.7522], ["N", 0.856, 0.1685, 0.6495]]}, "structure_after_r2scan": {"lattice_angstrom": [[9.567, 5.524, 0.0], [-9.567, 5.524, 0.0], [0.0, 0.0, 46.193]], "sites_fractional": [["Ga", 0.0035, 0.4981, 0.6058], ["Ga", 0.1709, 0.8281, 0.6054], ["Ga", 0.9999, 0.9949, 0.6091], ["Ga", 0.1713, 0.3315, 0.6095], ["Ga", 0.337, 0.6621, 0.6069], ["Ga", 0.329, 0.1557, 0.6089], ["Ga", 0.5008, 0.4963, 0.604], ["Ga", 0.6668, 0.833, 0.6066], ["Ga", 0.4991, 0.994, 0.6091], ["Ga", 0.6675, 0.3268, 0.6059], ["Ga", 0.8338, 0.6634, 0.6064], ["Ga", 0.8381, 0.1624, 0.6085], ["N", 0.1711, 0.6624, 0.5926], ["N", 0.336, 0.9966, 0.5929], ["N", 0.1671, 0.1637, 0.5949], ["N", 0.3323, 0.4946, 0.5931], ["N", 0.5004, 0.83, 0.5932], ["N", 0.4977, 0.3245, 0.5939], ["N", 0.6682, 0.6665, 0.5929], ["N", 0.8359, 0.9965, 0.5934], ["N", 0.6689, 0.1606, 0.594], ["N", 0.8332, 0.4968, 0.5931], ["N", 0.0021, 0.8293, 0.5938], ["N", 0.005, 0.3295, 0.5939], ["Ga", 0.1675, 0.6663, 0.5507], ["Ga", 0.3345, 0.0003, 0.5512], ["Ga", 0.1668, 0.1666, 0.5521], ["Ga", 0.3318, 0.4989, 0.5509], ["Ga", 0.5001, 0.8335, 0.5512], ["Ga", 0.4991, 0.3309, 0.5512], ["Ga", 0.6674, 0.6677, 0.5507], ["Ga", 0.8341, 0.0001, 0.5514], ["Ga", 0.6669, 0.165, 0.5516], ["Ga", 0.8333, 0.4998, 0.5509], ["Ga", 0.0003, 0.8335, 0.5513], ["Ga", 0.0009, 0.3321, 0.5516], ["N", 0.0, 0.5, 0.5373], ["N", 0.1667, 0.8333, 0.5373], ["N", 0.0, 0.0, 0.5373], ["N", 0.1667, 0.3333, 0.5373], ["N", 0.3333, 0.6667, 0.5373], ["N", 0.3333, 0.1667, 0.5373], ["N", 0.5, 0.5, 0.5373], ["N", 0.6667, 0.8333, 0.5373], ["N", 0.5, 0.0, 0.5373], ["N", 0.6667, 0.3333, 0.5373], ["N", 0.8333, 0.6667, 0.5373], ["N", 0.8333, 0.1667, 0.5373], ["Ga", 0.0, 0.5, 0.4949], ["Ga", 0.1667, 0.8333, 0.4949], ["Ga", 0.0, 0.0, 0.4949], ["Ga", 0.1667, 0.3333, 0.4949], ["Ga", 0.3333, 0.6667, 0.4949], ["Ga", 0.3333, 0.1667, 0.4949], ["Ga", 0.5, 0.5, 0.4949], ["Ga", 0.6667, 0.8333, 0.4949], ["Ga", 0.5, 0.0, 0.4949], ["Ga", 0.6667, 0.3333, 0.4949], ["Ga", 0.8333, 0.6667, 0.4949], ["Ga", 0.8333, 0.1667, 0.4949], ["N", 0.1667, 0.6667, 0.4811], ["N", 0.3333, 1.0, 0.4811], ["N", 0.1667, 0.1667, 0.4811], ["N", 0.3333, 0.5, 0.4811], ["N", 0.5, 0.8333, 0.4811], ["N", 0.5, 0.3333, 0.4811], ["N", 0.6667, 0.6667, 0.4811], ["N", 0.8333, 1.0, 0.4811], ["N", 0.6667, 0.1667, 0.4811], ["N", 0.8333, 0.5, 0.4811], ["N", 0.0, 0.8333, 0.4811], ["N", 1.0, 0.3333, 0.4811], ["Ga", 0.1667, 0.6667, 0.4387], ["Ga", 0.3333, 1.0, 0.4387], ["Ga", 0.1667, 0.1667, 0.4387], ["Ga", 0.3333, 0.5, 0.4387], ["Ga", 0.5, 0.8333, 0.4387], ["Ga", 0.5, 0.3333, 0.4387], ["Ga", 0.6667, 0.6667, 0.4387], ["Ga", 0.8333, 1.0, 0.4387], ["Ga", 0.6667, 0.1667, 0.4387], ["Ga", 0.8333, 0.5, 0.4387], ["Ga", 0.0, 0.8333, 0.4387], ["Ga", 1.0, 0.3333, 0.4387], ["N", 0.0, 0.5, 0.4249], ["N", 0.1667, 0.8333, 0.4249], ["N", 0.0, 0.0, 0.4249], ["N", 0.1667, 0.3333, 0.4249], ["N", 0.3333, 0.6667, 0.4249], ["N", 0.3333, 0.1667, 0.4249], ["N", 0.5, 0.5, 0.4249], ["N", 0.6667, 0.8333, 0.4249], ["N", 0.5, 0.0, 0.4249], ["N", 0.6667, 0.3333, 0.4249], ["N", 0.8333, 0.6667, 0.4249], ["N", 0.8333, 0.1667, 0.4249], ["Ga", 0.0, 0.5, 0.3825], ["Ga", 0.1667, 0.8333, 0.3825], ["Ga", 0.0, 0.0, 0.3825], ["Ga", 0.1667, 0.3333, 0.3825], ["Ga", 0.3333, 0.6667, 0.3825], ["Ga", 0.3333, 0.1667, 0.3825], ["Ga", 0.5, 0.5, 0.3825], ["Ga", 0.6667, 0.8333, 0.3825], ["Ga", 0.5, 0.0, 0.3825], ["Ga", 0.6667, 0.3333, 0.3825], ["Ga", 0.8333, 0.6667, 0.3825], ["Ga", 0.8333, 0.1667, 0.3825], ["N", 0.1667, 0.6667, 0.3686], ["N", 0.3333, 1.0, 0.3686], ["N", 0.1667, 0.1667, 0.3686], ["N", 0.3333, 0.5, 0.3686], ["N", 0.5, 0.8333, 0.3686], ["N", 0.5, 0.3333, 0.3686], ["N", 0.6667, 0.6667, 0.3686], ["N", 0.8333, 1.0, 0.3686], ["N", 0.6667, 0.1667, 0.3686], ["N", 0.8333, 0.5, 0.3686], ["N", 0.0, 0.8333, 0.3686], ["N", 1.0, 0.3333, 0.3686], ["H", 0.3333, 1.0, 0.3466], ["H", 0.1667, 0.1667, 0.3466], ["H", 0.3333, 0.5, 0.3466], ["H", 0.5, 0.8333, 0.3466], ["H", 0.6667, 0.6667, 0.3466], ["H", 0.6667, 0.1667, 0.3466], ["H", 0.8333, 0.5, 0.3466], ["H", 0.0, 0.8333, 0.3466], ["H", 1.0, 0.3333, 0.3466], ["Ga", 0.9923, 0.499, 0.9998], ["Ga", 0.1646, 0.8349, 0.0026], ["Ga", 0.9941, 0.0017, 0.0014], ["Ga", 0.1738, 0.3508, 0.9955], ["Ga", 0.3338, 0.6748, 0.0024], ["Ga", 0.3304, 0.1682, 0.999], ["Ga", 0.498, 0.5039, 0.0006], ["Ga", 0.6633, 0.8374, 0.9978], ["Ga", 0.5011, 0.0055, 0.0002], ["Ga", 0.6628, 0.3409, 0.0017], ["Ga", 0.8292, 0.6717, 0.9982], ["Ga", 0.8393, 0.1709, 0.0004], ["N", 0.1607, 0.6652, 0.0142], ["N", 0.3348, 0.0046, 0.0144], ["N", 0.1637, 0.1744, 0.0119], ["N", 0.3333, 0.5052, 0.0149], ["N", 0.5038, 0.8422, 0.0148], ["N", 0.4947, 0.3354, 0.0145], ["N", 0.664, 0.6727, 0.0134], ["N", 0.8284, 0.0011, 0.0138], ["N", 0.6722, 0.1755, 0.0131], ["N", 0.8302, 0.5066, 0.0138], ["N", 0.9951, 0.8355, 0.0144], ["N", 0.0041, 0.3372, 0.0131], ["Ga", 0.1656, 0.6659, 0.0564], ["Ga", 0.3343, 0.0013, 0.0563], ["Ga", 0.1668, 0.169, 0.055], ["Ga", 0.3328, 0.4995, 0.0563], ["Ga", 0.5016, 0.8348, 0.0563], ["Ga", 0.4987, 0.3335, 0.0564], ["Ga", 0.6665, 0.6679, 0.0556], ["Ga", 0.8318, 0.9994, 0.0561], ["Ga", 0.6677, 0.1677, 0.0558], ["Ga", 0.8333, 0.5017, 0.056], ["Ga", 0.9984, 0.8329, 0.0563], ["Ga", 0.002, 0.334, 0.0555], ["N", 0.0, 0.5, 0.0701], ["N", 0.1667, 0.8333, 0.0701], ["N", 0.0, 0.0, 0.0701], ["N", 0.1667, 0.3333, 0.0701], ["N", 0.3333, 0.6667, 0.0701], ["N", 0.3333, 0.1667, 0.0701], ["N", 0.5, 0.5, 0.0701], ["N", 0.6667, 0.8333, 0.0701], ["N", 0.5, 0.0, 0.0701], ["N", 0.6667, 0.3333, 0.0701], ["N", 0.8333, 0.6667, 0.0701], ["N", 0.8333, 0.1667, 0.0701], ["Ga", 0.0, 0.5, 0.1124], ["Ga", 0.1667, 0.8333, 0.1124], ["Ga", 0.0, 0.0, 0.1124], ["Ga", 0.1667, 0.3333, 0.1124], ["Ga", 0.3333, 0.6667, 0.1124], ["Ga", 0.3333, 0.1667, 0.1124], ["Ga", 0.5, 0.5, 0.1124], ["Ga", 0.6667, 0.8333, 0.1124], ["Ga", 0.5, 0.0, 0.1124], ["Ga", 0.6667, 0.3333, 0.1124], ["Ga", 0.8333, 0.6667, 0.1124], ["Ga", 0.8333, 0.1667, 0.1124], ["N", 0.1667, 0.6667, 0.1263], ["N", 0.3333, 1.0, 0.1263], ["N", 0.1667, 0.1667, 0.1263], ["N", 0.3333, 0.5, 0.1263], ["N", 0.5, 0.8333, 0.1263], ["N", 0.5, 0.3333, 0.1263], ["N", 0.6667, 0.6667, 0.1263], ["N", 0.8333, 1.0, 0.1263], ["N", 0.6667, 0.1667, 0.1263], ["N", 0.8333, 0.5, 0.1263], ["N", 0.0, 0.8333, 0.1263], ["N", 1.0, 0.3333, 0.1263], ["Ga", 0.1667, 0.6667, 0.1687], ["Ga", 0.3333, 1.0, 0.1687], ["Ga", 0.1667, 0.1667, 0.1687], ["Ga", 0.3333, 0.5, 0.1687], ["Ga", 0.5, 0.8333, 0.1687], ["Ga", 0.5, 0.3333, 0.1687], ["Ga", 0.6667, 0.6667, 0.1687], ["Ga", 0.8333, 1.0, 0.1687], ["Ga", 0.6667, 0.1667, 0.1687], ["Ga", 0.8333, 0.5, 0.1687], ["Ga", 0.0, 0.8333, 0.1687], ["Ga", 1.0, 0.3333, 0.1687], ["N", 0.0, 0.5, 0.1825], ["N", 0.1667, 0.8333, 0.1825], ["N", 0.0, 0.0, 0.1825], ["N", 0.1667, 0.3333, 0.1825], ["N", 0.3333, 0.6667, 0.1825], ["N", 0.3333, 0.1667, 0.1825], ["N", 0.5, 0.5, 0.1825], ["N", 0.6667, 0.8333, 0.1825], ["N", 0.5, 0.0, 0.1825], ["N", 0.6667, 0.3333, 0.1825], ["N", 0.8333, 0.6667, 0.1825], ["N", 0.8333, 0.1667, 0.1825], ["Ga", 0.0, 0.5, 0.2249], ["Ga", 0.1667, 0.8333, 0.2249], ["Ga", 0.0, 0.0, 0.2249], ["Ga", 0.1667, 0.3333, 0.2249], ["Ga", 0.3333, 0.6667, 0.2249], ["Ga", 0.3333, 0.1667, 0.2249], ["Ga", 0.5, 0.5, 0.2249], ["Ga", 0.6667, 0.8333, 0.2249], ["Ga", 0.5, 0.0, 0.2249], ["Ga", 0.6667, 0.3333, 0.2249], ["Ga", 0.8333, 0.6667, 0.2249], ["Ga", 0.8333, 0.1667, 0.2249], ["N", 0.1667, 0.6667, 0.2388], ["N", 0.3333, 1.0, 0.2388], ["N", 0.1667, 0.1667, 0.2388], ["N", 0.3333, 0.5, 0.2388], ["N", 0.5, 0.8333, 0.2388], ["N", 0.5, 0.3333, 0.2388], ["N", 0.6667, 0.6667, 0.2388], ["N", 0.8333, 1.0, 0.2388], ["N", 0.6667, 0.1667, 0.2388], ["N", 0.8333, 0.5, 0.2388], ["N", 0.0, 0.8333, 0.2388], ["N", 1.0, 0.3333, 0.2388], ["H", 0.3333, 1.0, 0.2608], ["H", 0.1667, 0.1667, 0.2608], ["H", 0.3333, 0.5, 0.2608], ["H", 0.5, 0.8333, 0.2608], ["H", 0.6667, 0.6667, 0.2608], ["H", 0.6667, 0.1667, 0.2608], ["H", 0.8333, 0.5, 0.2608], ["H", 0.0, 0.8333, 0.2608], ["H", 1.0, 0.3333, 0.2608], ["O", 0.3748, 0.032, 0.7739], ["O", 0.7278, 0.9508, 0.8168], ["O", 0.307, 0.1071, 0.6484], ["Zr", 0.694, 0.3789, 0.8785], ["P", 0.1873, 0.8067, 0.897], ["Zr", 0.6992, 0.2059, 0.9416], ["N", 0.0885, 0.3378, 0.8963], ["N", 0.1273, 0.634, 0.8992], ["Zr", 0.9176, 0.2696, 0.8669], ["N", 0.3627, 0.4455, 0.723], ["N", 0.2068, 0.4261, 0.9543], ["O", 0.8263, 0.9851, 0.6973], ["Zr", 0.6482, 0.4804, 0.6696], ["P", 0.098, 0.6151, 0.8631], ["N", 0.9467, 0.4844, 0.8566], ["N", 0.3465, 0.9025, 0.9056], ["O", 0.3009, 0.9575, 0.6952], ["Zr", 0.7983, 0.809, 0.6728], ["O", 0.7938, 0.6659, 0.9593], ["N", 0.3175, 0.1621, 0.9577], ["O", 0.0696, 0.9206, 0.7605], ["O", 0.5624, 0.2165, 0.9101], ["O", 0.1816, 0.8233, 0.8078], ["N", 0.8381, 0.2778, 0.7512], ["Zr", 0.3182, 0.7845, 0.6745], ["O", 0.9562, 0.8427, 0.6998], ["O", 0.4788, 0.6744, 0.7585], ["P", 0.3693, 0.557, 0.9478], ["P", 0.974, 0.5935, 0.7141], ["Zr", 0.3743, 0.5007, 0.6757], ["O", 0.5761, 0.4017, 0.7466], ["O", 0.6655, 0.2345, 0.797], ["N", 0.8212, 0.4716, 0.7004], ["Zr", 0.0615, 0.4582, 0.929], ["N", 0.4813, 0.5028, 0.9589], ["O", 0.972, 0.9854, 0.9606], ["Zr", 0.7881, 0.1382, 0.7894], ["Zr", 0.0221, 0.1655, 0.6744], ["Zr", 0.5802, 0.5827, 0.7363], ["N", 0.979, 0.2935, 0.7015], ["O", 0.5324, 0.0176, 0.9609], ["O", 0.8476, 0.1603, 0.9587], ["Zr", 0.1414, 0.9865, 0.9429], ["Zr", 0.3541, 0.257, 0.7247], ["P", 0.1562, 0.2407, 0.894], ["N", 0.4846, 0.2218, 0.8579], ["N", 0.369, 0.692, 0.963], ["N", 0.4626, 0.3175, 0.6882], ["O", 0.3163, 0.3034, 0.9012], ["O", 0.351, 0.654, 0.6471], ["N", 0.9946, 0.9805, 0.6502], ["O", 0.0881, 0.8533, 0.9089], ["O", 0.0841, 0.6969, 0.6925], ["Zr", 0.6864, 0.3092, 0.7309], ["Zr", 0.1261, 0.9225, 0.6727], ["O", 0.6575, 0.6474, 0.7994], ["O", 0.1538, 0.8443, 0.9639], ["Zr", 0.8429, 0.4312, 0.8151], ["N", 0.6171, 0.6268, 0.693], ["N", 0.1384, 0.7895, 0.8618], ["O", 0.0729, 0.1083, 0.9131], ["O", 0.3028, 0.619, 0.6992], ["Zr", 0.271, 0.5638, 0.7408], ["Zr", 0.5111, 0.0466, 0.8775], ["O", 0.6401, 0.4886, 0.9055], ["Zr", 0.3673, 0.3072, 0.8492], ["Zr", 0.9491, 0.9561, 0.7363], ["Zr", 0.6662, 0.0035, 0.675], ["Zr", 0.8661, 0.3427, 0.6691], ["O", 0.8481, 0.3359, 0.9079], ["O", 0.6748, 0.8504, 0.9558], ["O", 0.7313, 0.7179, 0.8498], ["O", 0.7107, 0.2085, 0.8613], ["O", 0.7545, 0.7774, 0.7462], ["O", 0.493, 0.5147, 0.84], ["Zr", 0.6687, 0.8284, 0.7799], ["Zr", 0.4659, 0.1297, 0.6758], ["O", 0.1392, 0.1217, 0.7085], ["O", 0.1547, 0.2044, 0.8612], ["O", 0.4833, 0.1476, 0.7253], ["O", 0.5524, 0.8816, 0.8716], ["O", 0.5962, 0.967, 0.7688], ["Zr", 0.4853, 0.8405, 0.9308], ["N", 0.7072, 0.4825, 0.835], ["N", 0.2208, 0.6487, 0.8391], ["O", 0.9967, 0.4899, 0.6448], ["O", 0.6642, 0.0353, 0.9157], ["O", 0.2689, 0.7585, 0.751], ["O", 0.1813, 0.8149, 0.6452], ["O", 0.8645, 0.0751, 0.879], ["O", 0.953, 0.5803, 0.7897], ["Zr", 0.4392, 0.9504, 0.7446], ["O", 0.5006, 0.494, 0.6435], ["O", 0.6674, 0.3233, 0.647], ["N", 0.4922, 0.9794, 0.6503], ["O", 0.8047, 0.6564, 0.6468], ["O", 0.6744, 0.855, 0.6473], ["P", 0.2529, 0.8112, 0.8354], ["O", 0.6278, 0.3249, 0.9616], ["Zr", 0.7222, 0.8911, 0.862], ["Zr", 0.6625, 0.6583, 0.9305], ["P", 0.6489, 0.5881, 0.8307], ["O", 0.1936, 0.3339, 0.6523], ["O", 0.7622, 0.835, 0.9045], ["Zr", 0.0936, 0.7566, 0.7697], ["O", 0.6758, 0.1858, 0.6929], ["O", 0.944, 0.4504, 0.9615], ["O", 0.8608, 0.0239, 0.7667], ["O", 0.3476, 0.2317, 0.81], ["O", 0.9356, 0.6662, 0.7372], ["O", 0.9102, 0.2719, 0.8199], ["O", 0.4976, 0.8924, 0.7035], ["P", 0.9868, 0.3512, 0.734], ["Zr", 0.4668, 0.3154, 0.9353], ["N", 0.3969, 0.9546, 0.8378], ["Zr", 0.457, 0.1345, 0.8116], ["Zr", 0.8459, 0.0142, 0.9287], ["N", 0.4508, 0.6376, 0.918], ["N", 0.0513, 0.5208, 0.7312], ["O", 0.1085, 0.3565, 0.7522], ["N", 0.8517, 0.1637, 0.6499]]}, "definitions": "The barrier for holes is the channel's valence edge less the insulator's, and that for electrons is the insulator's conduction edge less the channel's. By our own rule, the glass's valence edge passes over one filled level for every 20 anions, which in oxides usually puts it 0.2 to 0.7 eV under the highest, and with nitrogen can put it further. Its conduction edge passes over up to as many empty levels that are spread over fewer than ten atoms.", "run_times": ["r²SCAN and HSE06 on the channel's crystal (4 atoms): 11 s on 16 vCPUs (Intel Xeon).", "melt, quench and vibrations of the glass with PET-MAD, 6 runs (99 atoms): 2,165 to 2,662 s each on 4 vCPUs (AMD EPYC).", "r²SCAN relaxation of the glass in the DFT code, 6 runs (99 atoms): 220 to 356 s each on 16 vCPUs (AMD EPYC, Intel Xeon).", "levels of the glass in the DFT code, once with HSE06 and twice with dielectric-dependent PBE0, 6 runs (99 atoms): 298 to 608 s each on 16 vCPUs (Intel Xeon).", "melt and quench of the insulator on the channel with PET-MAD, 10 runs (289 atoms): 1,071 to 1,957 s each on 16 vCPUs (AMD EPYC).", "r²SCAN relaxation of the stack in the DFT code, 10 runs (379 atoms): 450 to 941 s each on 16 vCPUs (Intel Xeon)."]}